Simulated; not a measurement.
{"formula": "C4H7I2NS2", "space_group": "Cc", "property": "refractive index and optical absorption", "method": {"name": "r²SCAN+rVV10 by independent particles, moved to HSE06's gap, without excitons, local fields, phonons or spin–orbit coupling", "program": "dft", "known_error": "In our tests on three crystals of molecules or rare-gas atoms the refractive index was 6 to 9% too high, partly because their relaxed cells are denser than the measured ones."}, "notes": ["Local fields, which are strong in a molecule or a molecular ion, would lower the index most along its bonds, and can halve the birefringence. If p, d or f levels of I form a band edge, spin–orbit coupling mixes them, which can brighten a weak or forbidden transition, though not one that parity forbids.", "The onsets rest on HSE06's gap, which is too narrow in such crystals, and leave out excitons, which lower a real edge and so take back much of that error, or reverse it. In our two tests, that gap lay 0.3 and 0.4 eV above the measured edge of absorption.", "Coordinates of k are in the reciprocal axes of the conventional cell.", "The remaining notes are on the crystal's structure and ground state.", "In a crystal of molecules, the gap in r²SCAN+rVV10 was typically 35 to 45% narrower than by G₀W₀ in our tests.", "With spin–orbit coupling a gap in r²SCAN+rVV10 is usually too narrow, so it needn't be nearer the real one than the gap without."], "caution": "Some of these results are doubtful; see the notes after them.", "structure": {"cell": {"a": 16.003, "b": 5.895, "c": 12.451, "beta": 126.79}, "sites": [["C", "4a", 0, 0.0565, 0], ["C", "4a", 0.0287, 0.2048, 0.1171], ["C", "4a", 0.3782, 0.1443, 0.3886], ["C", "4a", 0.4079, 0.3873, 0.2541], ["H", "4a", 0.0401, 0.1088, 0.1994], ["H", "4a", 0.0685, 0.0201, 0.0035], ["H", "4a", 0.0981, 0.3062, 0.1548], ["H", "4a", 0.3355, 0.3152, 0.1683], ["H", "4a", 0.4028, 0.4278, 0.7479], ["H", "4a", 0.4733, 0.3293, 0.2549], ["H", "4a", 0.4641, 0.3954, 0.9963], ["N", "4a", 0.425, 0.3168, 0.3773], ["S", "4a", 0.2889, 0.0206, 0.7553], ["S", "4a", 0.4194, 0.0998, 0.5514], ["I", "4a", 0.1278, 0.4246, 0.4534], ["I", "4a", 0.2154, 0.2859, 0.8527]], "relaxed_in": "r²SCAN+rVV10", "starting_structure": "a measured one from the Crystallography Open Database"}, "values": {"refractive_index_at_long_wavelengths": 2.1, "electronic_permittivity": 4.42, "refractive_index_at_589_nm": 2.25, "refractive_index_at_589_nm_by_polarisation": {"at 63° from a": 1.93, "along b": 2.28, "at 27° from c": 2.5}, "birefringence_at_long_wavelengths": 0.41, "birefringence_at_589_nm": 0.565, "abbe_number": 8.9, "onset_of_direct_absorption_at_1_per_μm_eV": 3.24, "onset_above_band_gap_eV": 0.05, "onset_of_direct_absorption_at_10_per_μm_eV": 3.62, "direct_absorption_at_589_nm_per_μm": 0, "efficiency_of_an_ideal_solar_cell_0.5_μm_thick_by_direct_absorption_percent": 2.5}, "ground_state": {"method": "r²SCAN+rVV10", "program": "dft", "energy_above_hull_meV_per_atom": 154, "magnetic_order": "none"}, "notes_on_the_results": {"notes": ["Every transition is moved up by 0.70 eV, which makes the least direct gap 3.22 eV, as in HSE06. The band gap in HSE06 is 3.19 eV, and without phonons nothing is absorbed between the two.", "The transition across r²SCAN+rVV10's least direct gap, at the zone-boundary point k = (1, 0, 0), is weak: its Kane energy 2|p|²/m is 0.04 eV, as a mean over polarisations. That is summed over the 2 transitions within about 0.03 eV of the lowest. The first transition at that point whose mean Kane energy is 1 eV or more lies 0.48 eV higher.", "The polarisations' onsets lie close together: their spread, from where one reaches 1 per μm to where all do, is 0.01 eV.", "Up to 10 eV, the mean ε₂, smoothed by 0.1 eV, has peaks of 16 at 4.0 eV, 2.3 at 4.9 eV, 1.6 at 6.4 eV and 4.2 at 8.7 eV.", "Sunlight (AM1.5G) offers 1.1 mA/cm² above the band gap of 3.19 eV, of which a film 500 nm thick on a mirror, with no reflection at its front, absorbs 1.0. With only the radiative loss of a perfect absorber with that gap, a film's efficiency would be 2.5%.", "Spin–orbit coupling, which is left out, narrows the least direct gap by 0.25 eV, and may move the onsets by as much.", "The remaining notes are on the crystal's structure and ground state.", "Its volume ends 6% smaller than in the measured structure from which it began. The calculation leaves out thermal and zero-point expansion."]}, "run_times": {"this_property": ["HSE06 single point with band energies (32 atoms, 24 k-points, bands at 5 k-points): 76 s on 16 vCPUs (Intel Xeon).", "r²SCAN+rVV10 single point with independent-particle optics (32 atoms, 45 k-points, 173 bands, k·p interpolation between the k-points): 63 s on 16 vCPUs (Intel Xeon).", "r²SCAN+rVV10 single point with independent-particle optics (32 atoms, 45 k-points, 1 k-point for the optics, 51 empty bands): 58 s on 16 vCPUs (Intel Xeon).", "Together these used 53 vCPU-minutes."]}}